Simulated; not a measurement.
{"film": "fluorosilicate glass (SiOF) with 7% F", "guest": "Zr", "method": "Plane-wave PAW DFT in our DFT code, at Γ, in fixed periodic cells with one added atom of the guest. Many starts were proposed by a learned potential, and r²SCAN found every structure here, with a cutoff of 330 eV, coarse grids and a held total spin. Energies are single points at those structures, with a free spin and the program's search for lower electronic states, in r²SCAN, r²SCAN+rVV10 and PBEsol at 570 eV, and in HSE06 and DD-PBE0 at 510 eV. (The cutoffs are smooth, and the program's warnings quote their upper ends, 10% higher.) Another method may prefer another site, spin or path than r²SCAN's. DD-PBE0 is PBE0 with 1/ε∞ of exact exchange, here 0.48. A full shell with a wide gap was tested for a magnetic state only in r²SCAN. There is no spin–orbit coupling, and no thermal or zero-point term. A cell's highest filled and lowest empty Kohn–Sham levels are given where they lie at the guest, shifted for its images, which can put them outside the gap.", "cells": "The film is modelled by 5 periodic cells, with no surface, which were chosen from 12 for a low energy and a wide gap. Each was built from chosen groups, with no dangling bond, by Wooten, Winer and Weaire's bond switching on our own rough springs, at a chosen 2.1 g/cm³, so its chemistry is assumed, and a deposited film has more defects. The learned potential PET-MAD-S 1.6 then relaxed each, with or without a brief anneal, and kept whichever of 50 or more local disturbances lowered it, and r²SCAN+rVV10 relaxed it to zero stress. This record uses 3 of them.", "check_against_measurements": "We found no measured energy of solution or charge level to check these against. Ten ions' bonds in silica, two silicate glasses and As₂Se₃ were a mean of 3.7% from those in X-ray absorption, and mostly too long, which missed our mark of 3%. The measured ions have compensating charges nearby, which these lack, and six are in a glass of another composition.", "known_errors": "Cells scatter by a median 0.14 eV, and in 10 trials another seed's first search moved the stablest energy by a mean of 0.15 eV (each about 6% of a typical one), and at worst by 0.65 eV. In cells four times as large, 9 energies at charge +1 moved by a mean of 0.02 eV (about 1%), 16 at +2 by 0.10 eV (2%), and 10 at higher charges by 0.25 eV (5%), and at worst by 0.53 eV. About a tenth of charged sites have a potential that is centred away from the guest, and can be further off. VASP's r²SCAN, at the same structures, differed from 21 energies of solution by a mean of 0.04 eV (1.5%). A search twice as hard found a site over 0.1 eV lower for 16 of 81 charges, and ended that much higher for 3. Real films have rarer and deeper sites, and other defects, than a few small cells do, and their density may differ.", "film_alone": {"atoms_in_a_cell": {"Si": 36, "F": 8, "O": 68}, "density_g_per_cm3": 2.2, "r²SCAN_permittivity_at_Γ_as_a_median_of_three_cells": {"static": 3.58, "optical": 2.07}, "gap_at_Γ_eV": {"r²SCAN": 6.57, "r²SCAN+rVV10": 6.45, "PBEsol": 5.86, "HSE06": 7.68, "DD-PBE0": 10.86}}, "definitions": "An energy of solution is that of moving one atom from its own crystal (hcp Zr, relaxed in each semilocal method on a dense mesh), or from the vacuum, to the lowest site found in a cell. Any electrons go to or from the middle of that method's gap. A real contact sets another Fermi level, and each eV higher adds the charge × 1 eV, so a negative energy needn't mean that the metal dissolves. A charge is the whole cell's, and needn't be the guest's oxidation state. Its images are corrected by Kumagai and Oba's scheme. Charges from 0 to +3 were tried. A learned potential relaxed over 100 starts in a cell, in its voids and its bonds, and at each charge r²SCAN relaxed the lowest few and some others. In cell 3 r²SCAN also started from low sites found there for Hf. In cell 2 r²SCAN also started from low sites found there for Hf. The guest replaces no atom, so a slow reaction with the film could end lower. A charge has values only if r²SCAN leaves no loose electron, hole or spin in the film in at least half of the cells, though the film's own bonds may take up or give a pair of electrons. A level under 0 or over the gap lies in a band. Two of the film's atoms count as bonded up to 0.33 Å over their covalent radii's sum, unless both are Si, Ge, B or P and they share two or more N, O or C neighbours. A bond is listed as broken or made only if their distance also changes by over 0.5 Å, and a metal's contacts with metals, Si or Ge aren't listed.", "stablest_charge_at_mid-gap": {"r²SCAN": "+1", "r²SCAN+rVV10": "+1", "PBEsol": "+1", "HSE06": "+1", "DD-PBE0": "+1"}, "its_mean_energy_of_solution_eV": {"from_its_crystal": {"r²SCAN": 1.06, "r²SCAN+rVV10": 0.93, "PBEsol": 1.43}, "from_the_free_atom": {"r²SCAN": -4.61, "r²SCAN+rVV10": -5.03, "PBEsol": -5.36, "HSE06": -4.81, "DD-PBE0": -4.99}}, "references'_moments_μB": {"the_free_atom": 4.0}, "mean_charge_levels_over_the_valence_edge_eV": {"r²SCAN": {"+3/+2": 1.0, "+2/+1": 2.59, "+1/0": 3.95}, "r²SCAN+rVV10": {"+3/+2": 1.01, "+2/+1": 2.61, "+1/0": 3.94}, "PBEsol": {"+3/+2": 0.49, "+2/+1": 2.53, "+1/0": 3.29}, "HSE06": {"+3/+2": 1.94, "+2/+1": 3.4, "+1/0": 4.79}, "DD-PBE0": {"+3/+2": 4.3, "+2/+1": 5.14, "+1/0": 7.05}}, "methods_agree_on": {"the_stablest_charge": true, "the_sign_from_its_crystal": true, "the_sign_from_the_free_atom": true}, "by_charge": {"0": {"mean_from_its_crystal_eV": {"r²SCAN": 1.73, "r²SCAN+rVV10": 1.64, "PBEsol": 1.78}, "mean_from_the_free_atom_eV": {"r²SCAN": -3.94, "r²SCAN+rVV10": -4.31, "PBEsol": -5.0, "HSE06": -3.86, "DD-PBE0": -3.37}, "r²SCAN_lowest_sites": {"cell 1": {"from_its_crystal_eV": 1.98, "film's_bonds_changed": {"broken": {"Si–F": 2}}, "neighbours_Å": "F 1.91, F 1.94, O 2.35, O 2.44, Si 2.69, Si 2.77", "guest's_Bader_charge_e": 2.29, "cell's_moment_μB": 0, "highest_filled_level": {"over_the_film's_valence_edge_eV": 2.25, "share_on_the_guest": 0.25}, "lowest_empty_level": {"over_the_film's_valence_edge_eV": 5.18, "share_on_the_guest": 0.6}, "atoms_within_3.6_Å_of_the_guest_xyz": "F 1.17 -0.52 -1.42; F -0.38 1.44 1.24; O -0.52 1.79 -1.44; O -2.34 0.34 -0.60; Si 2.20 -0.26 1.52; Si -1.28 -2.45 0.02; Si -1.90 1.13 -1.98; O 1.97 2.22 -1.13; O -1.45 -0.02 -3.00; Si 0.61 2.97 -1.56; O 3.22 0.88 0.84; O -0.81 -3.13 -1.40"}, "cell 2": {"from_its_crystal_eV": 1.8, "film's_bonds_changed": {"broken": {"Si–O": 3, "Si–F": 1}, "made": {"Si–Si": 1}}, "neighbours_Å": "O 1.92, F 1.93, O 1.95, O 1.97", "guest's_Bader_charge_e": 2.7, "cell's_moment_μB": 0, "atoms_within_3.6_Å_of_the_guest_xyz": "O 0.63 1.73 0.56; F -1.17 -0.59 1.41; O 1.57 -1.15 -0.08; O -0.49 0.41 -1.86; O -2.63 -1.23 -0.87; Si 1.14 3.12 -0.12; Si 2.96 -1.92 0.13; Si -0.52 0.76 -3.41"}, "cell 3": {"from_its_crystal_eV": 1.4, "film's_bonds_changed": {"broken": {"Si–O": 3}, "made": {"Si–Si": 1}}, "neighbours_Å": "O 1.93, O 1.96, O 1.98, Si 2.79", "cell's_moment_μB": 0, "highest_filled_level": {"over_the_film's_valence_edge_eV": 1.83, "share_on_the_guest": 0.24}, "lowest_empty_level": {"over_the_film's_valence_edge_eV": 5.22, "share_on_the_guest": 0.64}, "atoms_within_3.6_Å_of_the_guest_xyz": "O -1.26 -1.34 -0.58; O 1.67 -0.18 -1.01; O 0.01 0.68 1.86; Si -1.93 1.84 -0.82; O 1.68 2.42 0.99; Si 0.64 2.13 2.21; Si -1.71 -1.74 -2.09; O -0.95 2.61 -1.88; O -0.73 -0.98 -3.13; Si 3.18 -0.20 -1.59; O 1.87 -2.07 2.22"}}}, "+1": {"mean_from_its_crystal_eV": {"r²SCAN": 1.06, "r²SCAN+rVV10": 0.93, "PBEsol": 1.43}, "mean_from_the_free_atom_eV": {"r²SCAN": -4.61, "r²SCAN+rVV10": -5.03, "PBEsol": -5.36, "HSE06": -4.81, "DD-PBE0": -4.99}, "r²SCAN_lowest_sites": {"cell 1": {"from_its_crystal_eV": 1.19, "charge_correction_in_that_eV": 0.46, "film's_bonds_changed": {"broken": {"Si–F": 1}}, "neighbours_Å": "F 1.88, O 2.41, O 2.44, O 2.52, O 2.53, Si 2.74", "guest's_Bader_charge_e": 1.98, "cell's_moment_μB": 1.0, "guest's_Hirshfeld_moment_μB": 0.81, "highest_filled_level": {"over_the_film's_valence_edge_eV": 2.93, "share_on_the_guest": 0.74}, "lowest_empty_level": {"over_the_film's_valence_edge_eV": 4.61, "share_on_the_guest": 0.66}, "atoms_within_3.6_Å_of_the_guest_xyz": "F 1.70 0.28 -0.74; O -2.13 0.50 -1.02; O 0.50 -2.23 -0.85; O -1.52 -1.94 0.55; O -1.15 2.22 0.41; Si 1.06 0.21 2.52; Si -2.64 1.74 -0.02; Si -0.68 -3.17 -0.18; O 1.27 3.01 0.41; Si 2.11 -2.59 -1.17; O 2.17 1.46 2.39; Si -0.21 3.57 0.15"}, "cell 2": {"from_its_crystal_eV": 1.32, "charge_correction_in_that_eV": 0.48, "film's_bonds_changed": {"broken": {"Si–F": 1}}, "neighbours_Å": "F 1.89, O 2.20, O 2.31, O 2.36", "guest's_Bader_charge_e": 1.97, "cell's_moment_μB": 1.0, "guest's_Hirshfeld_moment_μB": 0.85, "highest_filled_level": {"over_the_film's_valence_edge_eV": 3.0, "share_on_the_guest": 0.75}, "lowest_empty_level": {"over_the_film's_valence_edge_eV": 4.48, "share_on_the_guest": 0.65}, "atoms_within_3.6_Å_of_the_guest_xyz": "F -0.36 1.84 -0.22; O 2.15 -0.02 0.45; O -0.91 -2.08 0.40; O -2.11 -0.45 -0.97; Si 1.59 0.00 2.13; Si -2.48 -1.73 -0.02; F 1.70 -2.07 -1.73; O -1.39 0.89 -3.05; Si -2.71 0.41 -2.27; Si 3.55 0.20 -0.36"}, "cell 3": {"from_its_crystal_eV": 0.67, "charge_correction_in_that_eV": 0.49, "film's_bonds_changed": {"broken": {"Si–O": 2}, "made": {"Si–Si": 1}}, "neighbours_Å": "O 1.93, O 1.95, O 2.23, O 2.43", "cell's_moment_μB": 1.0, "guest's_Hirshfeld_moment_μB": 0.84, "highest_filled_level": {"over_the_film's_valence_edge_eV": 2.49, "share_on_the_guest": 0.75}, "lowest_empty_level": {"over_the_film's_valence_edge_eV": 4.28, "share_on_the_guest": 0.73}, "atoms_within_3.6_Å_of_the_guest_xyz": "O 0.84 0.45 -1.68; O -0.66 1.56 0.96; O 0.78 -0.88 1.89; O 1.21 -2.10 -0.14; Si 1.65 -2.25 1.45; Si 2.35 0.78 -2.19; O -2.87 1.00 -1.43; Si -0.39 3.11 1.33; Si 0.51 -0.26 3.41; O 3.28 0.86 -0.87"}}}, "+2": {"mean_from_its_crystal_eV": {"r²SCAN": 1.75, "r²SCAN+rVV10": 1.55, "PBEsol": 1.83}, "mean_from_the_free_atom_eV": {"r²SCAN": -3.92, "r²SCAN+rVV10": -4.41, "PBEsol": -4.96, "HSE06": -4.36, "DD-PBE0": -4.7}, "r²SCAN_lowest_sites": {"cell 1": {"from_its_crystal_eV": 1.99, "charge_correction_in_that_eV": 1.76, "film's_bonds_changed": {"broken": {"Si–F": 1}}, "neighbours_Å": "F 1.85, O 2.23, O 2.25, O 2.29, O 2.46, Si 2.85", "guest's_Bader_charge_e": 2.4, "cell's_moment_μB": 0, "highest_filled_level": {"over_the_film's_valence_edge_eV": -0.42, "share_on_the_guest": 0.3}, "lowest_empty_level": {"over_the_film's_valence_edge_eV": 2.05, "share_on_the_guest": 0.71}, "atoms_within_3.6_Å_of_the_guest_xyz": "F 1.57 0.58 -0.78; O 0.67 -1.99 -0.76; O -1.90 0.63 -1.01; O -1.29 -1.79 0.62; O -0.85 2.28 0.38; Si 1.21 0.39 2.55; Si -2.40 1.90 0.00; Si -0.50 -3.06 -0.14; Si 2.31 -2.39 -1.14; O -3.10 1.19 1.25; Si -2.43 0.37 -2.60"}, "cell 2": {"from_its_crystal_eV": 1.77, "charge_correction_in_that_eV": 1.76, "film's_bonds_changed": {"broken": {"Si–O": 2}}, "neighbours_Å": "O 1.87, O 1.92, O 2.21, F 2.29, F 2.30, O 2.37, O 2.41", "guest's_Bader_charge_e": 2.72, "cell's_moment_μB": 0, "highest_filled_level": {"over_the_film's_valence_edge_eV": -0.39, "share_on_the_guest": 0.01}, "lowest_empty_level": {"over_the_film's_valence_edge_eV": 3.2, "share_on_the_guest": 0.64}, "atoms_within_3.6_Å_of_the_guest_xyz": "O 1.35 -0.06 1.29; O 0.57 1.68 -0.72; O 1.26 -0.88 -1.58; F -1.61 1.42 0.82; F -1.35 -0.48 -1.80; O -0.07 -2.36 -0.22; O -1.13 -1.30 1.70; Si 0.83 -2.48 -1.60; Si -0.80 -2.85 1.16; Si 2.55 0.19 -2.21; Si 2.52 -0.23 2.41; Si 0.82 3.22 -1.19"}, "cell 3": {"from_its_crystal_eV": 1.5, "charge_correction_in_that_eV": 1.84, "film's_bonds_changed": {"broken": {"Si–O": 2}, "made": {"Si–Si": 1}}, "neighbours_Å": "O 1.87, O 1.88, O 2.32, O 2.39, O 2.76, O 2.84", "cell's_moment_μB": 0, "lowest_empty_level": {"over_the_film's_valence_edge_eV": 2.17, "share_on_the_guest": 0.71}, "atoms_within_3.6_Å_of_the_guest_xyz": "O 1.35 0.42 -1.22; O -0.06 1.58 1.02; O 1.12 -0.89 1.83; O -1.90 0.94 -1.11; O 1.53 -2.29 -0.14; O -1.88 -1.56 -1.44; Si -2.30 -0.21 -2.28; Si 2.05 -2.26 1.41; Si 0.30 3.08 1.63; Si 2.87 0.62 -1.90"}}}, "+3": {"mean_from_its_crystal_eV": {"r²SCAN": 4.04, "r²SCAN+rVV10": 3.76, "PBEsol": 4.27}, "mean_from_the_free_atom_eV": {"r²SCAN": -1.63, "r²SCAN+rVV10": -2.2, "PBEsol": -2.52, "HSE06": -2.45, "DD-PBE0": -3.56}, "r²SCAN_lowest_sites": {"cell 1": {"from_its_crystal_eV": 4.28, "charge_correction_in_that_eV": 3.85, "film's_bonds_changed": "none", "neighbours_Å": "F 2.09, O 2.09, O 2.20, O 2.23, O 2.45", "guest's_Bader_charge_e": 2.29, "cell's_moment_μB": 1.0, "guest's_Hirshfeld_moment_μB": 0.85, "highest_filled_level": {"over_the_film's_valence_edge_eV": -0.68, "share_on_the_guest": 0.78}, "lowest_empty_level": {"over_the_film's_valence_edge_eV": 0.79, "share_on_the_guest": 0.75}, "atoms_within_3.6_Å_of_the_guest_xyz": "F 1.15 0.13 1.74; O -1.81 0.73 -0.77; O -1.09 -1.71 0.85; O 0.86 -1.98 -0.52; O -0.64 2.28 0.63; Si -2.22 1.98 0.32; Si -0.26 -3.04 0.19; O -1.76 -1.09 -2.51; Si -2.32 0.42 -2.36; Si -2.12 -1.80 2.20; F 1.70 1.42 -2.76; O -2.89 1.30 1.59; Si 2.52 -2.38 -0.78"}, "cell 2": {"from_its_crystal_eV": 4.08, "charge_correction_in_that_eV": 3.97, "film's_bonds_changed": "none", "neighbours_Å": "O 2.17, F 2.24, F 2.26, O 2.29, O 2.31, O 2.38, O 2.46", "guest's_Bader_charge_e": 2.29, "cell's_moment_μB": 1.0, "guest's_Hirshfeld_moment_μB": 0.79, "highest_filled_level": {"over_the_film's_valence_edge_eV": -0.26, "share_on_the_guest": 0.72}, "lowest_empty_level": {"over_the_film's_valence_edge_eV": 0.87, "share_on_the_guest": 0.73}, "atoms_within_3.6_Å_of_the_guest_xyz": "O -0.39 -1.36 1.65; F -0.69 -0.31 -2.11; F -0.89 1.94 0.75; O 0.57 -2.17 -0.44; O 2.22 -0.25 0.58; O 1.58 1.49 -0.98; O -2.41 -0.12 -0.50; Si 2.71 0.26 -0.95; Si 0.04 -2.87 0.98; O 2.25 -0.91 -1.95; Si -2.27 0.20 -2.13; O -1.01 0.80 2.95; Si -1.89 1.84 2.08; Si 1.57 -2.39 -1.81; Si -0.79 -0.78 3.22"}, "cell 3": {"from_its_crystal_eV": 3.75, "charge_correction_in_that_eV": 3.89, "film's_bonds_changed": "none", "neighbours_Å": "O 2.25, O 2.28, O 2.29, O 2.29, O 2.36, O 2.38, O 2.39, O 2.83", "guest's_Bader_charge_e": 2.25, "cell's_moment_μB": 1.0, "guest's_Hirshfeld_moment_μB": 0.76, "highest_filled_level": {"over_the_film's_valence_edge_eV": 0.01, "share_on_the_guest": 0.7}, "lowest_empty_level": {"over_the_film's_valence_edge_eV": 1.4, "share_on_the_guest": 0.7}, "atoms_within_3.6_Å_of_the_guest_xyz": "O 2.18 0.55 0.17; O -1.90 1.22 0.30; O -0.73 -2.04 0.74; O -0.64 0.38 2.17; O 0.64 0.62 -2.18; O -1.28 -0.83 -1.82; O 1.54 -1.82 -0.01; O 0.86 2.68 0.30; Si -2.27 0.55 1.79; Si -0.93 0.51 -2.75; Si 2.85 -0.89 -0.38; Si 0.67 -2.98 0.82; Si 2.41 2.18 0.53; O -1.85 1.71 -2.24; O -2.90 -0.88 1.49; Si -2.27 2.39 -0.84; Si -2.40 -2.29 0.87; O 2.89 -0.74 -1.98"}}}}, "doubts": ["The cells are too small for a higher charge, which may be stabler.", "Some of these results are doubtful; see the notes after them."], "notes_on_the_results": {"doubts": ["At charge 0 in cell 2, in r²SCAN+rVV10 and PBEsol, an electron lies in the film, away from the guest."]}, "run_times": ["the guest's starting places, by geometry alone, 3 runs: 8 s each on 4 vCPUs (AMD EPYC 9755).", "relaxations with a learned potential, and not DFT, 24 runs (113 atoms): 6 to 28 s each on one shared H100.", "relaxations at each charge, in r²SCAN at the searches' cutoff, in our DFT code, 3 runs (113 atoms): 148 to 166 s each on one H100.", "single points in r²SCAN, then r²SCAN+rVV10, then PBEsol, with the search for lower states, in our DFT code, 15 runs (112 to 113 atoms): 63 to 349 s each on 8 vCPUs (AMD EPYC, AMD EPYC 9755).", "single points in HSE06, then DD-PBE0, with the search for lower states, in our DFT code, 3 runs (112 atoms): 13 to 17 s each on one H200.", "relaxations of the film with the guest taken out, in r²SCAN at the searches' cutoff, in our DFT code, 7 runs (112 atoms): 435 to 957 s each on 4 vCPUs (AMD EPYC 9755).", "single points in HSE06, then DD-PBE0, with the search for lower states, in our DFT code, 12 runs (113 atoms): 28 to 43 s each on one H100.", "relaxations at each charge, in r²SCAN at the searches' cutoff, in our DFT code, 10 runs (113 atoms): 198 to 881 s each on 4 vCPUs (AMD EPYC, AMD EPYC 9755).", "single points in r²SCAN, with the search for lower states, in our DFT code, 5 runs (112 atoms): 55 to 220 s each on 8 vCPUs (AMD EPYC 9755).", "the free atom in r²SCAN, in our DFT code (1 atoms): 1,480 s on 8 vCPUs (AMD EPYC 9755).", "the free atom in r²SCAN+rVV10, in our DFT code (1 atoms): 1,393 s on 8 vCPUs (AMD EPYC 9755).", "the free atom in PBEsol, in our DFT code (1 atoms): 1,204 s on 8 vCPUs (AMD EPYC 9755).", "the free atom in HSE06, in our DFT code (1 atoms): 2,988 s on 8 vCPUs (AMD EPYC 9755).", "the free atom in DD-PBE0, in our DFT code (1 atoms): 3,509 s on 8 vCPUs (AMD EPYC 9755).", "the guest's own crystal, relaxed in r²SCAN, in our DFT code (2 atoms): 22 s on 8 vCPUs (AMD EPYC 9755).", "the guest's own crystal, relaxed in r²SCAN+rVV10, in our DFT code (2 atoms): 23 s on 8 vCPUs (AMD EPYC 9755).", "the guest's own crystal, relaxed in PBEsol, in our DFT code (2 atoms): 19 s on 8 vCPUs (AMD EPYC 9755)."]}